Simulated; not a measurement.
{"material": "amorphous SiO₂/largely crystalline HfO₂ with an oxide layer of 75% Ba and 25% V", "family": "dipole layers between amorphous silica and largely crystalline hafnia", "design": {"dopant": "V", "codopant": "Ba", "share": 75}, "added_cations_1e14_per_cm2": {"Ba": 5.44, "V": 1.81}, "method": "Learned potentials made this structure. NEP89 quenched the two films, and PET-MAD relaxed them, and then, with every mass set to 25 u, melted the middle of the stack at 5000 K, held it at 3200 K for 4.5 ps, cooled it to 1400 K in 9 ps and then to 100 K, and relaxed it. r²SCAN at 500 eV (PAW, Γ point, dipole correction) then relaxed it for up to 12 steps, towards 0.12 eV/Å. Atoms tagged 0 stayed where the potentials put them, and those tagged 2 moved as one body. The undoped stacks' and crystalline oxides' values were calculated beforehand in the DFT code, with the same PAW files. A threshold shift is the vacuum step of a blank, which is the same stack with a layer of HfO₂, less this stack's.", "check_against_measurements": "This method missed its check: for six elements, differences between mean shifts were 0.32 V off, where 0.25 was allowed and predicting no change gives 0.44. That supports a large change's direction, and not its size. The other quantities are unchecked. No measured shift was compared for Ba. No measured shift was compared for V.", "limits": "There is no silicon channel, gate metal or fixed charge, and the layer was put at the interface by hand. The potentials have no explicit long-range electrostatics. PET-MAD's energies favour large dipoles more than r²SCAN's do, so it probably exaggerates differences between layers. The slab's free faces can set its gap. The melt's height is fixed by an assumed volume for each oxide, which the added thickness mostly repeats.", "note": "This is one small glass. Its step scatters from glass to glass by 0.6 to 1.2 V, depending on the layer, so only the mean of many is a prediction. A state's shares are as the DFT code divides it among the atoms, and another division would give other shares.", "zero_of_the_shifts": "The blank only adds HfO₂ to HfO₂, which should shift nothing, yet its vacuum step lies 0.26 ± 0.05 V from that of the stack with no layer, for an unknown cause. So the zero of these shifts is unsure by about that much, and those from the blank were mostly more negative than the measured ones.", "threshold_shift_of_all_cells_V": {"mean": -1.229, "standard_error": 0.091, "cells": 128, "mean_from_the_stack_with_no_layer": -0.965}, "r2SCAN": {"vacuum_step_hafnia_less_silica_eV": -0.323, "slab_gap_eV": 2.269, "highest_filled_state_shares": {"O": 0.95, "Si": 0.0, "Hf": 0.05, "V": 0.0, "Ba": 0.0}, "lowest_empty_state_shares": {"O": 0.24, "Si": 0.0, "Hf": 0.03, "V": 0.72, "Ba": 0.01}, "threshold_shift_V": -0.704, "largest_force_left_eV_per_angstrom": 0.075, "dopants": {"Ba": {"effective_coordination_number": 5.02, "oxygen_bond_angstrom": 2.683, "share_of_its_oxygens_on_Si": 0.38, "share_of_its_oxygens_on_Hf": 0.54}, "V": {"effective_coordination_number": 3.96, "oxygen_bond_angstrom": 1.759, "share_of_its_oxygens_on_Si": 0.0, "share_of_its_oxygens_on_Hf": 0.78}}, "Si_O_Si_bridges": 47, "oxygens_on_one_Si": 3, "O_O_bonds": 0}, "structure_from_the_learned_potentials": {"cell_angstrom": [10.5, 10.5, 30.0], "elements": "O Si O Si O O O O O O Si O Si O O O O Si O Si O O O Si O O Si O O O O Si Si Si O O Si O Si O O O O O O O Si Si Si O Si O Si Si O Si O O O O Si O Si Si O O O O O O Si O O Hf O O O O O O O Hf O O Hf O O Hf Hf Hf Hf O O O O O Hf O O O O O Hf O Hf Hf Hf O Hf O Hf Hf O O O Hf O Hf Hf O O O O Hf O O O O O O Hf O O Hf O O Hf O O Hf Hf O O O O V Ba O V O Ba Ba Ba O O O O Ba O Ba O O O", "tags": "1000110001011011010110111001100111110001110011100010011110000100000001001121121222111222111222112121122121211221121121122122122221122211211222111111111111111111111", "positions_angstrom": [[0.973, 0.241, 10.295], [8.499, 0.38, 6.532], [6.005, 5.307, 8.124], [9.253, 5.872, 7.067], [6.557, 2.103, 12.17], [6.898, 3.74, 10.109], [2.183, 1.842, 8.313], [8.112, 10.235, 7.975], [0.698, 2.908, 6.393], [6.202, 8.988, 9.32], [9.8, 2.844, 7.24], [9.66, 5.87, 10.655], [0.964, 1.631, 9.396], [5.594, 0.103, 7.506], [2.881, 3.59, 12.13], [8.885, 1.122, 11.718], [1.512, 9.627, 7.982], [6.411, 8.464, 10.806], [10.091, 1.973, 8.576], [9.088, 7.21, 9.933], [4.356, 4.166, 9.894], [7.318, 10.379, 5.52], [6.845, 0.982, 9.858], [3.943, 4.651, 11.401], [6.812, 9.799, 11.786], [7.854, 5.862, 6.235], [1.434, 7.113, 6.218], [4.64, 9.264, 17.394], [3.185, 8.385, 9.833], [1.994, 0.681, 5.952], [9.397, 4.352, 7.606], [0.518, 9.321, 11.074], [10.017, 0.908, 12.925], [1.277, 3.23, 11.946], [0.3, 4.4, 12.477], [5.162, 7.651, 11.333], [5.011, 2.874, 6.317], [5.503, 6.865, 6.017], [4.252, 7.87, 6.025], [7.661, 7.42, 10.744], [1.498, 8.104, 11.457], [0.041, 9.88, 12.57], [9.069, 6.907, 8.331], [4.816, 9.271, 5.309], [9.842, 8.633, 10.179], [3.225, 6.094, 11.513], [6.763, 3.686, 11.727], [2.5, 8.381, 8.373], [2.096, 2.129, 6.708], [8.59, 2.023, 6.51], [3.344, 7.792, 11.387], [5.71, 4.23, 5.736], [5.738, 3.947, 9.001], [9.49, 5.35, 12.194], [8.08, 4.406, 12.36], [7.317, 0.836, 11.407], [1.087, 2.901, 10.396], [1.685, 7.072, 7.838], [0.053, 6.23, 6.099], [9.991, 10.393, 6.226], [1.025, 9.971, 6.452], [5.407, 4.51, 12.218], [6.66, 10.376, 8.688], [6.28, 5.552, 6.524], [3.852, 8.416, 7.492], [5.303, 1.534, 5.435], [3.381, 3.003, 6.283], [5.571, 2.79, 7.862], [1.128, 8.597, 5.623], [9.422, 1.112, 14.373], [5.718, 0.02, 5.883], [2.946, 6.941, 5.532], [9.643, 8.042, 20.13], [6.244, 6.15, 20.415], [6.378, 9.209, 22.871], [7.254, 0.634, 16.608], [1.057, 0.016, 20.986], [6.376, 3.962, 22.872], [2.197, 1.867, 17.252], [8.129, 3.636, 24.683], [8.128, 8.887, 24.684], [4.626, 5.076, 23.166], [3.092, 0.028, 19.06], [9.561, 5.451, 18.548], [9.913, 6.085, 20.425], [9.877, 9.21, 22.868], [1.135, 1.194, 24.631], [8.127, 10.325, 23.158], [0.974, 5.927, 17.336], [4.612, 9.036, 19.49], [8.207, 6.4, 17.336], [9.88, 1.236, 22.677], [4.629, 1.194, 24.63], [2.875, 3.963, 22.873], [8.075, 2.374, 20.169], [8.096, 5.429, 21.024], [4.629, 10.324, 23.159], [4.639, 10.416, 21.093], [1.126, 3.634, 24.691], [1.14, 5.28, 21.089], [8.156, 0.012, 21.075], [6.378, 6.486, 22.681], [2.877, 7.74, 24.262], [7.282, 5.506, 15.854], [2.877, 2.487, 24.258], [2.871, 10.418, 16.907], [9.878, 2.49, 24.259], [1.334, 2.383, 19.955], [9.857, 1.423, 20.241], [1.123, 8.887, 24.685], [1.127, 5.074, 23.165], [1.001, 9.022, 19.545], [4.543, 5.259, 21.062], [2.88, 1.24, 22.671], [2.484, 6.298, 16.189], [3.017, 1.368, 20.547], [4.623, 3.634, 24.686], [7.999, 9.236, 19.486], [2.84, 6.347, 20.479], [9.881, 3.959, 22.872], [8.12, 1.197, 24.628], [6.438, 8.124, 20.257], [1.134, 6.446, 24.635], [1.126, 10.326, 23.158], [7.867, 8.344, 17.651], [2.882, 6.49, 22.678], [2.876, 9.214, 22.876], [9.877, 6.486, 22.681], [8.129, 6.446, 24.636], [10.014, 6.95, 16.36], [6.393, 1.392, 20.552], [6.376, 1.236, 22.672], [4.629, 8.884, 24.684], [6.378, 7.738, 24.263], [6.333, 10.449, 19.126], [1.226, 6.916, 19.152], [9.878, 7.742, 24.26], [2.064, 10.026, 15.179], [4.402, 6.932, 19.188], [6.376, 2.489, 24.256], [8.129, 5.076, 23.163], [4.628, 6.443, 24.64], [4.679, 2.386, 20.158], [6.759, 5.644, 18.586], [10.083, 2.32, 18.29], [1.204, 3.014, 18.039], [6.878, 6.895, 13.74], [3.469, 8.566, 12.813], [5.893, 10.19, 16.303], [9.386, 6.523, 13.244], [8.66, 2.958, 16.163], [4.531, 5.16, 17.266], [9.688, 9.729, 16.226], [2.188, 4.472, 18.512], [2.79, 8.356, 20.446], [1.352, 9.251, 17.626], [0.888, 1.863, 12.755], [3.564, 0.428, 13.39], [4.6, 0.746, 15.785], [1.386, 7.523, 14.133], [0.539, 3.99, 16.686], [6.288, 9.186, 15.049], [9.735, 10.333, 18.98]]}, "structure_after_r2SCAN": {"cell_angstrom": [10.5, 10.5, 30.0], "elements": "O Si O Si O O O O O O Si O Si O O O O Si O Si O O O Si O O Si O O O O Si Si Si O O Si O Si O O O O O O O Si Si Si O Si O Si Si O Si O O O O Si O Si Si O O O O O O Si O O Hf O O O O O O O Hf O O Hf O O Hf Hf Hf Hf O O O O O Hf O O O O O Hf O Hf Hf Hf O Hf O Hf Hf O O O Hf O Hf Hf O O O O Hf O O O O O O Hf O O Hf O O Hf O O Hf Hf O O O O V Ba O V O Ba Ba Ba O O O O Ba O Ba O O O", "tags": "1000110001011011010110111001100111110001110011100010011110000100000001001121121222111222111222112121122121211221121121122122122221122211211222111111111111111111111", "positions_angstrom": [[0.957, 0.245, 10.279], [8.499, 0.38, 6.532], [6.005, 5.307, 8.124], [9.253, 5.872, 7.067], [6.506, 2.091, 12.166], [6.888, 3.739, 10.11], [2.183, 1.842, 8.313], [8.112, 10.235, 7.975], [0.698, 2.908, 6.393], [6.178, 9.0, 9.316], [9.8, 2.844, 7.24], [9.617, 5.863, 10.658], [0.961, 1.642, 9.403], [5.594, 0.103, 7.506], [2.826, 3.592, 12.144], [8.846, 1.137, 11.686], [1.512, 9.627, 7.982], [6.385, 8.466, 10.795], [10.091, 1.973, 8.576], [9.066, 7.204, 9.937], [4.34, 4.109, 9.875], [7.318, 10.379, 5.52], [6.818, 0.989, 9.85], [3.891, 4.602, 11.37], [6.768, 9.807, 11.786], [7.854, 5.862, 6.235], [1.434, 7.113, 6.218], [4.035, 8.906, 17.29], [3.176, 8.358, 9.832], [1.994, 0.681, 5.952], [9.397, 4.352, 7.606], [0.489, 9.343, 11.063], [9.945, 0.89, 12.927], [1.215, 3.228, 11.976], [0.256, 4.434, 12.474], [5.131, 7.672, 11.327], [5.011, 2.874, 6.317], [5.503, 6.865, 6.017], [4.252, 7.87, 6.025], [7.628, 7.425, 10.715], [1.497, 8.15, 11.447], [-0.04, 9.872, 12.537], [9.069, 6.907, 8.331], [4.816, 9.271, 5.309], [9.829, 8.622, 10.171], [3.193, 6.05, 11.404], [6.722, 3.675, 11.725], [2.5, 8.381, 8.373], [2.096, 2.129, 6.708], [8.59, 2.023, 6.51], [3.29, 7.734, 11.388], [5.71, 4.23, 5.736], [5.738, 3.947, 9.001], [9.418, 5.352, 12.202], [8.038, 4.374, 12.354], [7.288, 0.84, 11.397], [1.076, 2.896, 10.414], [1.685, 7.072, 7.838], [0.053, 6.23, 6.099], [9.991, 10.393, 6.226], [1.025, 9.971, 6.452], [5.357, 4.492, 12.2], [6.66, 10.376, 8.688], [6.28, 5.552, 6.524], [3.852, 8.416, 7.492], [5.303, 1.534, 5.435], [3.381, 3.003, 6.283], [5.571, 2.79, 7.862], [1.128, 8.597, 5.623], [9.248, 0.998, 14.341], [5.718, 0.02, 5.883], [2.946, 6.941, 5.532], [9.01, 7.662, 19.895], [5.654, 5.79, 20.225], [5.776, 8.817, 22.661], [7.01, 0.485, 16.631], [0.445, -0.366, 20.793], [5.773, 3.57, 22.662], [1.866, 1.665, 17.324], [7.526, 3.244, 24.473], [7.526, 8.496, 24.474], [4.024, 4.684, 22.956], [2.388, -0.418, 18.973], [9.01, 5.057, 18.335], [9.305, 5.727, 20.231], [9.274, 8.818, 22.658], [0.532, 0.802, 24.421], [7.524, 9.933, 22.948], [0.441, 5.634, 17.161], [4.018, 8.588, 19.312], [7.671, 6.116, 17.184], [9.278, 0.844, 22.466], [4.026, 0.802, 24.42], [2.272, 3.571, 22.663], [7.523, 1.978, 19.979], [7.499, 5.052, 20.815], [4.026, 9.932, 22.948], [4.108, 10.03, 20.865], [0.523, 3.242, 24.481], [0.516, 4.916, 20.88], [7.512, -0.383, 20.852], [5.775, 6.094, 22.471], [2.274, 7.348, 24.052], [6.826, 5.252, 15.658], [2.274, 2.095, 24.048], [2.467, 10.189, 16.834], [9.275, 2.098, 24.049], [0.812, 2.091, 19.916], [9.326, 1.055, 20.082], [0.52, 8.495, 24.475], [0.525, 4.683, 22.955], [0.53, 8.714, 19.271], [3.965, 4.854, 20.849], [2.277, 0.848, 22.46], [1.996, 5.998, 16.074], [2.462, 0.996, 20.387], [4.02, 3.242, 24.476], [7.475, 8.858, 19.286], [2.244, 5.878, 20.228], [9.278, 3.567, 22.662], [7.518, 0.805, 24.418], [5.878, 7.768, 20.028], [0.531, 6.055, 24.424], [0.524, 9.934, 22.947], [7.254, 8.076, 17.399], [2.279, 6.098, 22.468], [2.273, 8.822, 22.666], [9.274, 6.094, 22.471], [7.527, 6.054, 24.426], [9.487, 6.684, 16.257], [5.834, 0.996, 20.331], [5.773, 0.845, 22.462], [4.026, 8.492, 24.474], [5.776, 7.346, 24.053], [5.772, 10.107, 18.76], [0.612, 6.631, 18.949], [9.275, 7.35, 24.05], [1.984, 9.943, 14.987], [3.862, 6.513, 18.991], [5.773, 2.097, 24.046], [7.527, 4.684, 22.953], [4.025, 6.051, 24.43], [4.119, 1.981, 19.944], [6.224, 5.324, 18.385], [9.671, 1.996, 18.182], [0.772, 2.754, 18.028], [6.633, 6.854, 13.712], [3.436, 8.32, 12.9], [5.598, 10.053, 16.58], [9.231, 6.541, 13.22], [8.278, 2.764, 16.127], [4.019, 4.776, 17.054], [9.164, 9.478, 16.063], [1.712, 4.273, 18.524], [2.24, 7.913, 20.239], [0.854, 8.979, 17.32], [0.763, 1.89, 12.787], [3.93, 0.115, 13.586], [4.353, 0.689, 16.161], [1.234, 7.543, 14.139], [0.178, 3.666, 16.598], [5.81, 9.183, 15.146], [9.204, 9.98, 18.78]]}, "run_times": ["melt and quench of 2 cells with the learned potential PET-MAD, 64 runs (163 atoms): 2,195 to 5,053 s each on 4 vCPUs (AMD EPYC, Intel Xeon).", "r²SCAN relaxation, 128 runs (163 atoms): 127 to 901 s each on 16 vCPUs (AMD EPYC, Intel Xeon).", "HSE06 single point, 4 runs (163 atoms): 440 to 866 s each on 16 vCPUs (AMD EPYC, Intel Xeon)."]}